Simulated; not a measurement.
{"step": "BH2Br* → BH2* + Br*", "face": "Mo(111)", "about": "Part of a network of reactions for the thermal atomic layer deposition of Mo on itself. The slab was cut from the crystal at rev-vdW-DF2's lattice (a = 3.149 Å), and is 9.7 Å thick, with its lowest 50% of atoms held. In rev-vdW-DF2 its surface energy is 8% above that of the lowest face that was tried, (110). In rev-vdW-DF2's tests of this slab with Cl, CO and an adatom, a finer k-mesh than the energies' moved an energy of adsorption by up to 0.03 eV (1.5%), a wider cell (where the site was the same) by 0.010 eV (0.6%), and more held layers by 0.06 eV (3.7%), where the percentages are of those energies' mean size.", "method": "Plane-wave PAW DFT in our DFT code. rev-vdW-DF2 made the structures and vibrations, from starts that learned potentials proposed, and r²SCAN+rVV10, optB88-vdW and RPBE are single points on those structures. optB88-vdW is close kin to rev-vdW-DF2, so their agreement shows little, and RPBE has no dispersion, so it binds large fragments too weakly. A star marks what is adsorbed. Each fragment is alone in its cell on a clean face, where a film that grows is crowded and rough. Energies are electronic, with no zero-point energy unless they say so. The slab is Mo84, with its lowest 42 atoms held, in a cell of 1.20 nm² by 25 Å, with a dipole correction. Its k-mesh is 2×2 shifted for structures and 3×3 shifted for energies, which are extrapolated from a Gaussian smearing of 0.2 eV. Each energy had a search for lower electronic states. rev-vdW-DF2's also tested for a magnet, and the other methods have spin only where it found one. Wavenumbers are with the slab held still, so by the reduced mass the stretch of a bond to one of its atoms is too low, by up to about half where that atom is much the lighter. Reactants and products are each at their lowest found, and apart, from runs that aren't among those timed here. Free molecules and solids were relaxed in rev-vdW-DF2 too, in cells and meshes of their own, and each method has one cutoff for them and the slab. Atoms count as bonded within 1.22 times the sum of their covalent radii plus 0.1 Å, and hollows of different stacking aren't told apart.", "search": "The learned potential PET-MAD began 18 scans and 40 guesses with the bonds half made, and refined the lowest. DFT tried 1 of the lowest paths, and a lower one may exist. Moves between sites and conformers are taken to be faster than the step. One calculator jumped between all these structures, which is the likely cause of any warning on its trajectory's energy.", "known_errors": ["Against 15 barriers of small molecules on Ru, Rh, Ir and NiAl, derived from measurements (three are those of functionals that match molecular beams, one of them RPBE), the mean absolute error was 0.41 eV (46% of the mean size) in rev-vdW-DF2, 0.50 (55%) in r²SCAN+rVV10, 0.35 (39%) in optB88-vdW and 0.16 (18%) in RPBE. On average rev-vdW-DF2 put the 7 from the gas 0.56 eV (77%) too low, the 5 splittings on the surface 0.29 eV (31%) too low and the 3 recombinations 0.28 eV (22%) too high. In rev-vdW-DF2, 29 differences between them of over 0.2 eV (0.87 on average) were 58% off, and 86% had the right sign. So rev-vdW-DF2 missed our pass mark (0.2 eV and 25%, with differences under 50% off and 85% right in sign). RPBE met it. Trends between faces are barely tested. No measured case had a halogen, a precursor or a large ligand, or was on Mo or a silicide.", "A random 162 steps were searched again on PET-MAD alone, about three times as hard and from another seed. In rev-vdW-DF2 its top was over 0.1 eV lower (about 14% of a typical barrier) in 24, and that much higher in 11. Only 10 of the lower ones were converged saddles that lead to the products, and those were at most 0.5 eV lower.", "As a test of the program alone, VASP made r²SCAN+rVV10 single points on the same structures for 1099 steps of smaller fragments without spin. Its barriers differed from our DFT code's by a mean 0.004 eV (0.6% of their mean size), and by at most 0.03."], "outcome": "On the lowest proposed path DFT found no saddle, and its start relaxed straight to the products. The top is no stationary point: DFT relaxed it with its reacting coordinates held where PET-MAD's path was highest, and with springs on any other bond within the adsorbate that was about to part.", "top_above_the_free_molecule_eV": {"rev-vdW-DF2": -2.4, "r²SCAN+rVV10": -2.68, "optB88-vdW": -2.29, "RPBE": -1.68, "range": "1.00 eV, 44% of their mean size (0.39 eV without RPBE)", "signs": "agree"}, "rates": {"about": "By transition-state theory, at kT/h over the highest in free energy of the top and the two sides, with no tunnelling, diffusion or count of equivalent paths. Where two fragments meet, a constant is per site, and is to be multiplied by both coverages. The adsorbate's atoms vibrate harmonically on a rigid slab, with imaginary modes and those under 50 cm⁻¹ raised to that, which understates the entropy of what is loosely bound.", "°C": [200, 300, 400], "backward": {"rev-vdW-DF2_zero_point_change_to_the_top_eV": 0.0, "rev-vdW-DF2_prefactor_over_the_top_at_300_°C_per_s": "1.1e+12", "log10_rate_constant_per_s": {"rev-vdW-DF2": [-5.6, -2.5, -0.4], "r²SCAN+rVV10": [-7.4, -4.0, -1.6], "optB88-vdW": [-5.2, -2.2, -0.1], "RPBE": [-4.7, -1.8, 0.2], "range": [2.7, 2.2, 1.8], "range_without_RPBE": [2.2, 1.8, 1.5]}}}, "in_rev-vdW-DF2": {"apart": {"BH2*": "B to 4 Mo; H to 1 Mo (×2)", "Br*": "Br to 3 Mo"}, "along_the_path": {"top": {"eV_against_the_top_on_the_structures_mesh": 0.0, "parting_B1–Br4_Å": 2.06, "bonded": "B to 3 Mo; H to 1 Mo (×2); Br to 1 Mo"}, "after": {"eV_against_the_top_on_the_structures_mesh": -1.66, "parting_B1–Br4_Å": 3.94, "bonded": "B to 4 Mo; H to 1 Mo (×2); Br to 3 Mo"}}, "at_the_top": {"bonds_to_the_slab_Å": {"B1–Mo(s)": [2.18, 2.42, 2.69], "H2–Mo(s)": [1.96], "H3–Mo(s)": [1.91], "Br4–Mo(s)": [2.65]}, "own_bonds_Å": {"B1–H2": 1.27, "B1–H3": 1.34, "B1–Br4": 2.06}, "bader_charge_e": -0.78, "bader_charges_e": {"B1": 0.72, "H2": -0.57, "H3": -0.45, "Br4": -0.5}, "work_function_eV": {"clean": 4.27, "with_it": 4.23}, "d_band_centre_of_the_bonded_atoms_when_clean_eV": -0.13, "largest_move_of_a_slab_atom_Å": 0.16, "wavenumbers_cm-1": "28 74 131 158 394 474 555 775 1166 1296 1556 1997", "structure_Å": "B1 0.00 0.00 1.17; H2 -1.14 0.09 1.71; H3 0.43 -1.27 1.22; Br4 1.17 0.99 2.54; Mo(s) 0.55 -1.03 -0.67; Mo(s) -2.12 -0.41 0.09; Mo(s) 2.23 1.07 0.11"}}, "notes": ["BH2Br* has no energy, as it relaxed to BH2* + Br*.", "No barrier was sought between the gas and its adsorbed state."], "run_times": ["a search for a fragment's poses with the learned potential PET-MAD (88 atoms): 243 s on 16 vCPUs (AMD EPYC).", "a search for a step's saddles with the learned potential PET-MAD (88 atoms): 750 s on 16 vCPUs (Intel Xeon).", "rev-vdW-DF2 search for a saddle and its ends in our DFT code, with the learned potential PET-MAD choosing the steps (88 atoms): 611 s on 16 vCPUs (AMD EPYC).", "rev-vdW-DF2 relaxation of a slab in our DFT code (84 atoms): 71 s on 16 vCPUs (Intel Xeon).", "rev-vdW-DF2 single point on a slab in our DFT code, with a search for lower electronic states, 3 runs (84 to 88 atoms): 55 to 929 s each on 16 vCPUs (AMD EPYC, Intel Xeon).", "r²SCAN+rVV10 single point on a slab in our DFT code, with a search for lower electronic states, 2 runs (84 to 88 atoms): 183 to 450 s each on 16 vCPUs (AMD EPYC, Intel Xeon).", "optB88-vdW single point on a slab in our DFT code, with a search for lower electronic states, 2 runs (84 to 88 atoms): 80 to 81 s each on 16 vCPUs (AMD EPYC, Intel Xeon).", "RPBE single point on a slab in our DFT code, with a search for lower electronic states, 2 runs (84 to 88 atoms): 120 to 168 s each on 16 vCPUs (AMD EPYC, Intel Xeon).", "rev-vdW-DF2 force constants of an adsorbate by finite differences in our DFT code (88 atoms): 664 s on 16 vCPUs (AMD EPYC)."]}